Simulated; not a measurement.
{"material": "amorphous SiO₂/largely crystalline HfO₂ with an oxide layer of 75% Sc and 25% C", "family": "dipole layers between amorphous silica and largely crystalline hafnia", "design": {"dopant": "Sc", "codopant": "C", "share": 25}, "added_cations_1e14_per_cm2": {"C": 1.81, "Sc": 5.44}, "method": "Learned potentials made this structure. NEP89 quenched the two films, and PET-MAD relaxed them, and then, with every mass set to 25 u, melted the middle of the stack at 5000 K, held it at 3200 K for 4.5 ps, cooled it to 1400 K in 9 ps and then to 100 K, and relaxed it. r²SCAN at 500 eV (PAW, Γ point, dipole correction) then relaxed it for up to 12 steps, towards 0.12 eV/Å. Atoms tagged 0 stayed where the potentials put them, and those tagged 2 moved as one body. The undoped stacks' and crystalline oxides' values were calculated beforehand in the DFT code, with the same PAW files. A threshold shift is the vacuum step of a blank, which is the same stack with a layer of HfO₂, less this stack's. In trials with C alone, no chain of bonds joined the silica to the hafnia in 12 of 16 cells. The shift of such a cell is that of two separate faces with the oxide between them, and not of a bonded gate stack. About half of the carbon was free CO₂.", "check_against_measurements": "This method missed its check: for six elements, differences between mean shifts were 0.32 V off, where 0.25 was allowed and predicting no change gives 0.44. That supports a large change's direction, and not its size. The other quantities are unchecked. No measured shift was compared for C. Measured with Sc alone, in other stacks: −0.05 V for a whole film of its oxide, with fixed charge taken out (Adachi et al., ECS Transactions 11(4), 157, 2007).", "limits": "There is no silicon channel, gate metal or fixed charge, and the layer was put at the interface by hand. The potentials have no explicit long-range electrostatics. PET-MAD's energies favour large dipoles more than r²SCAN's do, so it probably exaggerates differences between layers. The slab's free faces can set its gap. The melt's height is fixed by an assumed volume for each oxide, which the added thickness mostly repeats.", "note": "This is one small glass. Its step scatters from glass to glass by 0.6 to 1.2 V, depending on the layer, so only the mean of many is a prediction. A state's shares are as the DFT code divides it among the atoms, and another division would give other shares.", "zero_of_the_shifts": "The blank only adds HfO₂ to HfO₂, which should shift nothing, yet its vacuum step lies 0.26 ± 0.05 V from that of the stack with no layer, for an unknown cause. So the zero of these shifts is unsure by about that much, and those from the blank were mostly more negative than the measured ones. This layer's mean shift is negative from the blank and positive from the stack with no layer, so the calculation doesn't show which way it moves a threshold.", "threshold_shift_of_all_cells_V": {"mean": -0.112, "standard_error": 0.085, "cells": 128, "mean_from_the_stack_with_no_layer": 0.152}, "r2SCAN": {"vacuum_step_hafnia_less_silica_eV": -2.795, "slab_gap_eV": 3.644, "highest_filled_state_shares": {"O": 0.95, "Si": 0.03, "Hf": 0.0, "Sc": 0.02, "C": 0.0}, "lowest_empty_state_shares": {"O": 0.39, "Si": 0.0, "Hf": 0.39, "Sc": 0.22, "C": 0.0}, "threshold_shift_V": 1.155, "largest_force_left_eV_per_angstrom": 0.099, "dopants": {"C": {"effective_coordination_number": 2.48, "oxygen_bond_angstrom": 1.22, "share_of_its_oxygens_on_Si": 0.2, "share_of_its_oxygens_on_Hf": 0.2}, "Sc": {"effective_coordination_number": 4.41, "oxygen_bond_angstrom": 2.033, "share_of_its_oxygens_on_Si": 0.36, "share_of_its_oxygens_on_Hf": 0.55}}, "Si_O_Si_bridges": 42, "oxygens_on_one_Si": 12, "O_O_bonds": 0}, "HSE06_on_that_structure": {"vacuum_step_hafnia_less_silica_eV": -2.961, "slab_gap_eV": 4.746}, "structure_from_the_learned_potentials": {"cell_angstrom": [10.5, 10.5, 29.0], "elements": "O O Si O Si O Si O O O O Si O Si O O Si O O O O O O Si O O O O Si O O O Si Si Si O O Si O O Si O Si O O Si Si O O Si O Si Si O Si Si O O O O O O O O O O O Si O O Si Si O O Hf Hf O O O Hf Hf O O O O Hf Hf O Hf O Hf Hf O O O O O O O Hf Hf O O O O O O O O O Hf Hf O O O Hf Hf O O Hf O Hf O O O O Hf O Hf Hf O Hf Hf O O O O O Hf O Hf O O O Sc Sc Sc O O Sc O O C C O O O O O Sc O O O Sc O", "tags": "000011001110110101010000001100001000010110110011101011110100011001001010111221221112122122212111212211112111122112121222212221112221122212121221111111111111111111111", "positions_angstrom": [[2.664, 7.051, 7.427], [5.564, 3.476, 7.899], [6.219, 0.589, 6.929], [2.446, 10.055, 8.839], [4.192, 4.286, 11.759], [7.128, 10.291, 10.238], [6.163, 3.412, 6.398], [1.375, 8.033, 5.395], [8.04, 8.815, 12.159], [6.641, 6.602, 9.974], [9.996, 1.08, 12.469], [8.824, 4.387, 7.216], [4.759, 5.838, 11.721], [7.384, 7.936, 16.063], [7.292, 1.156, 8.041], [10.169, 6.991, 12.321], [5.41, 6.345, 5.905], [4.05, 7.22, 9.705], [6.736, 7.254, 5.596], [9.751, 10.435, 9.348], [0.376, 8.959, 7.646], [8.032, 5.595, 7.896], [9.531, 3.603, 8.457], [0.558, 3.048, 8.479], [3.46, 4.846, 8.477], [6.916, 9.828, 6.194], [8.684, 7.032, 15.58], [7.518, 8.696, 17.576], [0.179, 8.973, 6.048], [4.008, 6.889, 5.211], [3.392, 2.081, 8.499], [5.607, 4.732, 5.581], [1.111, 4.184, 11.129], [7.649, 8.38, 6.386], [3.836, 6.4, 8.354], [9.908, 4.815, 6.076], [5.872, 1.86, 5.932], [0.096, 0.34, 13.76], [5.21, 6.528, 7.503], [0.796, 8.418, 10.228], [9.163, 2.391, 11.906], [7.77, 8.082, 7.997], [5.28, 7.032, 10.753], [9.229, 6.898, 9.824], [9.162, 8.438, 5.749], [3.307, 0.58, 7.877], [7.895, 6.796, 8.967], [7.942, 2.763, 12.896], [10.273, 3.631, 11.906], [0.934, 4.253, 5.97], [2.541, 4.192, 11.93], [4.21, 3.451, 8.763], [8.236, 0.695, 9.44], [6.119, 0.095, 12.786], [0.725, 9.58, 9.077], [6.745, 9.583, 11.654], [0.987, 2.714, 5.349], [4.569, 3.522, 10.362], [1.383, 4.032, 7.5], [1.86, 5.415, 5.337], [4.829, 0.07, 7.625], [1.23, 3.075, 9.925], [8.592, 1.973, 10.42], [2.594, 0.757, 6.422], [7.766, 3.491, 6.417], [4.958, 3.657, 13.032], [0.278, 0.039, 5.541], [2.464, 6.873, 5.807], [5.532, 8.448, 11.499], [0.528, 1.597, 7.73], [0.036, 7.036, 10.766], [1.073, 1.298, 6.2], [2.454, 1.305, 17.766], [7.145, 8.908, 14.816], [8.653, 5.166, 19.684], [2.447, 8.677, 23.369], [0.976, 8.68, 21.975], [1.025, 6.879, 16.041], [8.947, 8.688, 21.768], [2.449, 1.675, 23.368], [8.788, 8.686, 19.591], [7.597, 1.74, 17.766], [4.812, 6.88, 20.115], [1.301, 10.428, 23.789], [4.871, 10.378, 20.076], [2.448, 5.173, 23.366], [10.364, 3.426, 22.253], [10.051, 3.489, 20.016], [7.701, 5.179, 23.352], [3.746, 6.926, 23.738], [5.111, 6.928, 22.263], [3.533, 8.657, 19.706], [3.745, 10.426, 23.743], [7.574, 6.984, 19.678], [4.984, 8.61, 18.265], [9.948, 0.987, 15.099], [8.948, 1.678, 21.77], [2.015, 5.29, 18.137], [0.98, 5.176, 21.97], [5.109, 10.427, 22.265], [3.415, 5.115, 19.669], [2.18, 8.7, 18.122], [2.312, 10.45, 20.015], [10.493, 9.281, 13.894], [3.693, 8.681, 21.782], [5.012, 1.626, 18.316], [10.109, 6.999, 20.146], [7.54, 3.379, 19.754], [7.614, 10.391, 19.632], [6.223, 8.679, 21.969], [5.112, 3.427, 22.262], [3.491, 1.66, 19.69], [3.206, 9.544, 13.945], [6.225, 1.676, 21.976], [10.332, 3.682, 16.51], [10.366, 6.928, 22.251], [6.069, 3.444, 18.212], [8.998, 6.931, 23.721], [6.555, 10.426, 23.787], [7.7, 8.679, 23.354], [8.951, 5.18, 21.768], [6.008, 6.807, 18.346], [1.301, 3.428, 23.789], [8.996, 10.43, 23.731], [3.697, 1.674, 21.782], [4.837, 3.423, 20.072], [1.019, 10.399, 18.514], [7.421, 5.088, 17.911], [7.703, 1.676, 23.358], [10.363, 10.43, 22.255], [3.745, 3.423, 23.738], [6.089, 10.32, 18.251], [8.747, 1.682, 19.619], [6.225, 5.179, 21.968], [6.556, 3.431, 23.784], [1.303, 6.925, 23.784], [4.841, 5.137, 18.197], [8.996, 3.429, 23.724], [0.951, 7.019, 18.538], [3.697, 5.174, 21.782], [9.098, 2.159, 16.348], [0.979, 1.679, 21.973], [6.557, 6.93, 23.782], [10.193, 1.572, 18.108], [8.858, 5.182, 16.405], [4.137, 1.605, 16.414], [6.454, 3.138, 14.104], [2.318, 3.31, 19.703], [9.946, 5.512, 18.159], [5.37, 9.816, 14.373], [5.443, 0.071, 16.285], [2.321, 6.948, 20.0], [2.895, 0.253, 14.042], [1.91, 6.691, 15.297], [2.77, 6.498, 14.567], [1.733, 0.776, 13.794], [10.117, 10.456, 20.112], [10.202, 8.747, 18.176], [6.143, 6.94, 16.335], [9.074, 8.031, 13.54], [7.948, 3.61, 15.528], [5.403, 3.07, 16.205], [0.927, 5.676, 10.505], [0.794, 3.664, 18.348], [3.807, 1.096, 14.436]]}, "structure_after_r2SCAN": {"cell_angstrom": [10.5, 10.5, 29.0], "elements": "O O Si O Si O Si O O O O Si O Si O O Si O O O O O O Si O O O O Si O O O Si Si Si O O Si O O Si O Si O O Si Si O O Si O Si Si O Si Si O O O O O O O O O O O Si O O Si Si O O Hf Hf O O O Hf Hf O O O O Hf Hf O Hf O Hf Hf O O O O O O O Hf Hf O O O O O O O O O Hf Hf O O O Hf Hf O O Hf O Hf O O O O Hf O Hf Hf O Hf Hf O O O O O Hf O Hf O O O Sc Sc Sc O O Sc O O C C O O O O O Sc O O O Sc O", "tags": "000011001110110101010000001100001000010110110011101011110100011001001010111221221112122122212111212211112111122112121222212221112221122212121221111111111111111111111", "positions_angstrom": [[2.664, 7.051, 7.427], [5.564, 3.476, 7.899], [6.219, 0.589, 6.929], [2.446, 10.055, 8.839], [4.2, 4.305, 11.728], [7.158, 10.239, 10.097], [6.163, 3.412, 6.398], [1.375, 8.033, 5.395], [8.202, 8.8, 11.953], [6.663, 6.597, 9.964], [10.162, 1.064, 12.222], [8.824, 4.387, 7.216], [4.78, 5.848, 11.711], [7.622, 8.035, 15.792], [7.292, 1.156, 8.041], [10.31, 6.903, 12.267], [5.41, 6.345, 5.905], [4.071, 7.236, 9.704], [6.736, 7.254, 5.596], [9.79, 10.441, 9.332], [0.376, 8.959, 7.646], [8.032, 5.595, 7.896], [9.531, 3.603, 8.457], [0.558, 3.048, 8.479], [3.46, 4.846, 8.477], [6.916, 9.828, 6.194], [8.917, 7.121, 15.349], [7.766, 8.781, 17.296], [0.179, 8.973, 6.048], [4.008, 6.889, 5.211], [3.392, 2.081, 8.499], [5.607, 4.732, 5.581], [1.144, 4.195, 11.076], [7.649, 8.38, 6.386], [3.836, 6.4, 8.354], [9.908, 4.815, 6.076], [5.872, 1.86, 5.932], [0.362, 0.353, 13.468], [5.21, 6.528, 7.503], [0.829, 8.409, 10.203], [9.254, 2.364, 11.785], [7.77, 8.082, 7.997], [5.308, 7.031, 10.738], [9.255, 6.877, 9.813], [9.162, 8.438, 5.749], [3.307, 0.58, 7.877], [7.918, 6.796, 8.955], [8.078, 2.626, 12.858], [10.291, 3.664, 11.853], [0.934, 4.253, 5.97], [2.553, 4.224, 11.917], [4.21, 3.451, 8.763], [8.273, 0.684, 9.366], [6.296, 0.116, 12.626], [0.75, 9.581, 9.062], [6.874, 9.551, 11.521], [0.987, 2.714, 5.349], [4.574, 3.521, 10.355], [1.383, 4.032, 7.5], [1.86, 5.415, 5.337], [4.829, 0.07, 7.625], [1.249, 3.045, 9.918], [8.598, 1.973, 10.343], [2.594, 0.757, 6.422], [7.766, 3.491, 6.417], [4.991, 3.657, 12.973], [0.278, 0.039, 5.541], [2.464, 6.873, 5.807], [5.633, 8.421, 11.534], [0.528, 1.597, 7.73], [0.1, 7.008, 10.691], [1.073, 1.298, 6.2], [2.669, 1.373, 17.409], [7.428, 9.027, 14.565], [8.896, 5.237, 19.319], [2.673, 8.746, 23.001], [1.202, 8.749, 21.607], [1.28, 7.009, 15.686], [9.173, 8.757, 21.4], [2.675, 1.744, 23.0], [9.016, 8.753, 19.228], [7.817, 1.753, 17.407], [5.038, 6.93, 19.758], [1.527, 10.497, 23.421], [5.095, 10.462, 19.727], [2.674, 5.242, 22.998], [10.59, 3.495, 21.885], [10.291, 3.564, 19.658], [7.927, 5.248, 22.985], [3.972, 6.995, 23.37], [5.337, 6.997, 21.895], [3.754, 8.73, 19.338], [3.971, 10.495, 23.376], [7.809, 7.052, 19.349], [5.232, 8.677, 17.952], [10.322, 1.031, 14.843], [9.174, 1.747, 21.403], [2.26, 5.359, 17.76], [1.206, 5.245, 21.602], [5.335, 10.496, 21.897], [3.653, 5.182, 19.296], [2.418, 8.774, 17.757], [2.536, 10.519, 19.647], [10.769, 9.301, 13.663], [3.919, 8.75, 21.414], [5.226, 1.705, 17.97], [10.346, 7.062, 19.775], [7.783, 3.434, 19.374], [7.849, 10.466, 19.321], [6.449, 8.748, 21.601], [5.338, 3.496, 21.894], [3.709, 1.733, 19.333], [3.38, 9.52, 13.668], [6.451, 1.745, 21.608], [10.563, 3.724, 16.152], [10.592, 6.997, 21.883], [6.314, 3.505, 17.835], [9.224, 7.0, 23.353], [6.781, 10.494, 23.419], [7.926, 8.748, 22.986], [9.177, 5.248, 21.4], [6.243, 6.862, 18.015], [1.527, 3.497, 23.421], [9.222, 10.499, 23.363], [3.923, 1.743, 21.414], [5.072, 3.494, 19.715], [1.24, 10.465, 18.143], [7.654, 5.184, 17.576], [7.929, 1.745, 22.99], [10.589, 10.499, 21.888], [3.971, 3.492, 23.37], [6.32, 10.406, 17.933], [8.976, 1.738, 19.254], [6.451, 5.248, 21.6], [6.782, 3.5, 23.416], [1.529, 6.994, 23.416], [5.078, 5.192, 17.83], [9.222, 3.498, 23.356], [1.19, 7.088, 18.166], [3.923, 5.242, 21.414], [9.337, 2.207, 15.981], [1.205, 1.748, 21.605], [6.783, 6.998, 23.414], [10.415, 1.647, 17.752], [9.114, 5.234, 16.051], [4.317, 1.624, 16.081], [6.553, 3.161, 13.944], [2.551, 3.384, 19.332], [10.197, 5.569, 17.797], [5.543, 9.747, 14.123], [5.613, 0.088, 16.0], [2.553, 7.017, 19.627], [3.104, 0.24, 13.703], [2.189, 6.817, 14.965], [3.08, 6.61, 14.273], [1.987, 0.791, 13.346], [10.359, 10.522, 19.745], [10.433, 8.812, 17.815], [6.344, 7.078, 16.013], [9.274, 8.107, 13.362], [8.124, 3.681, 15.309], [5.604, 3.091, 15.883], [0.984, 5.654, 10.38], [1.025, 3.738, 17.978], [4.012, 1.07, 14.129]]}, "run_times": ["melt and quench of 2 cells with the learned potential PET-MAD, 64 runs (165 atoms): 2,082 to 5,912 s each on 4 vCPUs (AMD EPYC, Intel Xeon).", "r²SCAN relaxation, 128 runs (165 atoms): 123 to 1,053 s each on 16 vCPUs (AMD EPYC, Intel Xeon).", "HSE06 single point, 4 runs (165 atoms): 531 to 640 s each on 16 vCPUs (AMD EPYC, Intel Xeon)."]}